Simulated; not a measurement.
{"formula": "CuZn2AlSe4", "space_group": "I-42m", "property": "point defect", "of": {"defect": "Li on Zn's site"}, "method": {"name": "r²SCAN supercell at one k-point, searched from several starting structures in PBEsol, corrected for its size, and set against HSE06's band edges", "program": "VASP 6.6.1, with our DFT code for the band edges and the permittivity, and pydefect 0.10.1 for the correction", "known_error": "Twenty-four acceptors' levels were 0.26 eV from measured ones on average, and mostly too deep; formation energies were 0.5 eV off for Schottky and Frenkel pairs, nearly all in halides, and a like calculation of neutral oxygen vacancies was 0.8 eV off."}, "notes": ["Charges from +1 to −1 were calculated, in a supercell of 48 atoms whose images lie 10.5 Å apart. There, at one mean-value k-point, away from Γ, VASP relaxed six defect structures with PBEsol, and then, with r²SCAN, the best at each charge that the defect held. A relaxation stops, often at its first step in the second functional, once it is predicted to gain under 4 meV more in the first or 8 meV in the second, and that gain is counted. One that runs out of steps may have up to 50 meV left. The size correction (after Kumagai and Oba) uses a static permittivity of 9.3.", "Only the nearest neighbours are listed, so longer bonds may be left out.", "The remaining notes are on the crystal's structure and ground state.", "r²SCAN puts Cu's and Ag's filled d levels too high, so such a compound's gap is typically 0.6 to 1.1 eV too narrow, and can close."], "structure": {"cell": {"a": 5.633, "c": 11.182}, "sites": [["Cu", "2a", 0, 0, 0], ["Zn", "4d", 0, 0.5, 0.25], ["Al", "2b", 0, 0, 0.5], ["Se", "8i", 0.2485, 0.2485, 0.3781]], "relaxed_in": "r²SCAN", "starting_structure": "a calculated one, made by putting other elements into a structure from the Materials Project or the Crystallography Open Database and relaxing it with the learned potential PET-OMat"}, "values": {"host_band_gap_eV": 2.24, "stable_charges": [0, -1], "transition_levels": [{"charges": "0/-1", "above_valence_band_eV": 0.11, "below_conduction_band_eV": 2.13, "kind": "shallow acceptor"}], "formation_energy_with_fermi_level_at_valence_band_top_eV": {"0": 1.01, "-1": 1.12}, "formation_energy_with_fermi_level_in_mid_gap_eV": 0.0, "growth_for_these_energies": {"favours_the_defect": "most", "chemical_potentials_from_elements_at_0_K_eV": {"Li": -2.41, "Zn": -1.64}, "in_equilibrium_with": ["solid ZnSe from the Materials Project", "solid Cu₂AlSe₃ from OQMD", "solid LiAlSe₂ from the Materials Project"]}}, "ground_state": {"method": "r²SCAN", "program": "our DFT code", "energy_above_hull_meV_per_atom": 0, "magnetic_order": "none"}, "notes_on_the_results": {"notes": ["Aligned by the mean electrostatic potential, HSE06's valence-band top lies 0.62 eV below r²SCAN's, and its conduction-band bottom 0.15 eV above r²SCAN's, whose gap is 1.47 eV with the supercell's settings. Unless it is said below, a deep level stays put while those edges move, so its depth changes by that edge's shift.", "The level (0/−1) is shallow: no deeper state of its hole was found by a search that began in PBEsol, and a hydrogen-like model with a calculated band mass of 0.67 free-electron masses binds it by roughly 0.11 eV.", "At a charge of −1, it has 4 Se at 2.47 Å, where Zn had 4 Se at 2.45 Å.", "With the Fermi level less than 1.12 eV below the conduction-band bottom its energy is below zero, so it would form until it had pushed the Fermi level back."]}, "run_times": {"this_property": ["Our DFT code, r²SCAN single point (8 atoms, 75 k-points): 11 s on 4 vCPUs (AMD EPYC).", "Our DFT code, HSE06 single point (8 atoms, 75 k-points): 30 s on 16 vCPUs (AMD EPYC).", "Our DFT code, r²SCAN single point with band energies (8 atoms, 5×5×5 k-mesh, bands at 4 k-points): 12 s on 4 vCPUs (AMD EPYC).", "Our DFT code, r²SCAN DFPT Γ-point phonons, permittivity and Born charges with their ground state (8 atoms, 147 k-points, further k-points of its own for the field's response): 46 s on 16 vCPUs (AMD EPYC).", "pydefect, finite-size charge corrections, 5 runs: 2 s each on 4 vCPUs (AMD EPYC), summing to 10 s.", "Its runs, timed or not, include those on the perfect crystal, and any on an element, but not those behind its hull of competing phases."]}}